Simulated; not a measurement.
{"formula": "Y5Pt2Au", "space_group": "I4/mcm", "property": "relaxed structure and formation energy", "method": {"name": "r²SCAN", "program": "dft", "known_error": "On alloys and other crystals with few anions or none in our tests, it missed measured formation enthalpies by 0.05 eV per atom and volumes by 1.5% on average. Its competing phases and elements may have used any of our builds. Put on one zero, their energies agreed within 0.13 meV per atom in nine of ten, but about one magnetic run in fifty ended in another state."}, "notes": ["A learned potential took the relaxation's first steps, and DFT finished it. No distortion of lower symmetry was looked for, except any that an order of spins or orbitals brings, so the crystal may be unstable against one.", "The values with spin–orbit coupling rest on a further run, with no atom moved and the spins started along c. All the others leave it out.", "The hull is built from a list of measured and predicted phases of these elements, in the same method. Most of those were relaxed by a learned potential and then loosely by DFT, which in a few left the potential's cell as it was.", "In our tests the cohesive energies of 22 transition metals missed by 0.4 eV per atom on average, and a compound carries its elements' errors in proportion.", "The states at the Fermi level are averaged over about 0.1 eV.", "A label such as Y1 counts that element's sites, in the structure's order.", "The formation energy is relative to hcp Y (ferromagnetic in r²SCAN, unlike the real metal; the moments lower that metal by about 40 meV per Y atom), fcc Pt and fcc Au.", "Our list of phases has no other structure of this formula, so none was compared."], "caution": "Some of these results are doubtful; see the notes after them.", "values": {"formation_energy_eV_per_atom": -0.963, "energy_above_hull_meV_per_atom": 25, "cohesive_energy_eV_per_atom": 5.39, "band_gap_eV": 0.0, "states_at_fermi_level_per_eV_per_atom": 0.86, "unenhanced_sommerfeld_coefficient_mJ_per_K2_per_mol_of_atoms": 2.02, "density_g_per_cm3": 8.63, "volume_Å3_per_atom": 24.81, "magnetic_order": "ferromagnetic", "kind_of_order_is_decided_in_this_method": false, "net_moment_μB_per_formula_unit": 0.81, "formation_energy_with_spin_orbit_eV_per_atom": -0.971, "band_gap_with_spin_orbit_eV": 0.0, "states_at_fermi_level_with_spin_orbit_per_eV_per_atom": 0.86, "dimensions_of_bonding": 3, "is_polar": false, "nearest_neighbours_Å": {"Y–Pt": 2.9, "Y–Au": 3.25}, "neighbours": {"Y1": "4 Pt at 3.02 Å, 2 Au at 3.29 Å and 8 Y at 3.45 Å", "Y2": "3 Pt (1 at 2.90 and 2 at 2.97 Å), 2 Au at 3.25 Å and 4 Y (2 at 3.45, 1 at 3.46 and 1 at 3.55 Å)", "Pt": "8 Y (2 at 2.90, 4 at 2.97 and 2 at 3.02 Å) and 1 Pt at 2.99 Å", "Au": "10 Y (8 at 3.25 and 2 at 3.29 Å)"}, "lowest_mixture_of_other_formulas": [{"formula": "Y2Pt", "space_group": "Pnma", "share_of_atoms": 0.75, "formation_energy_eV_per_atom": -0.998, "structure_is_from": "the Materials Project"}, {"formula": "YAu", "space_group": "Cmcm", "share_of_atoms": 0.25, "formation_energy_eV_per_atom": -0.957, "structure_is_from": "the Materials Project"}], "energy_above_that_mixture_meV_per_atom": 25}, "structure": {"cell": {"a": 7.766, "c": 13.163}, "sites": [["Y", "4c", 0, 0, 0], ["Y", "16l", 0.1616, 0.6616, 0.1412], ["Pt", "8h", 0.3638, 0.8638, 0], ["Au", "4a", 0, 0, 0.25]], "relaxed_in": "r²SCAN", "before_relaxation": {"source": "a calculated one from the Alexandria database", "space_group": "I4/mcm", "cell": {"a": 7.787, "c": 13.254}, "sites": [["Y", "4c", 0, 0, 0], ["Y", "16l", 0.1619, 0.6619, 0.1411], ["Pt", "8h", 0.3648, 0.8648, 0], ["Au", "4a", 0, 0, 0.25]]}}, "notes_on_the_results": {"notes": ["The magnetic order is undecided, since a rougher run with opposed spins, which are slight within the atomic spheres, ended near or below parallel spins and wasn't followed up. DFT often gives a metal weak moments that the real one lacks, so this one's may not be real."]}, "run_times": {"relaxation_and_ground_state": ["The learned potential PET-MAD, first guess at the structure, which DFT may not use (16 atoms): 16 s on 4 vCPUs (AMD EPYC).", "r²SCAN single point, 3 runs (16 atoms): from 16 s (245 k-points) to 35 s (3×3×3 k-mesh, spin-polarised) on 4 vCPUs, summing to 77 s.", "r²SCAN single point, 9 runs (spin-polarised): from 7 s to 61 s (both of those: 16 atoms, 5×5×5 k-mesh, light settings) on 16 vCPUs, summing to 3.2 min.", "r²SCAN relaxation, 2 runs (16 atoms, 5×5×5 k-mesh): 11 s (5 steps) and 18 s (spin-polarised, 4 steps) on 16 vCPUs (AMD EPYC).", "r²SCAN single point with band energies (16 atoms, 245 k-points, bands at 70 k-points, spin-polarised): 26 s on 16 vCPUs (AMD EPYC).", "r²SCAN single point with density of states (16 atoms, 75 k-points, 600-point k-mesh for the density of states, spin-polarised): 30 s on 16 vCPUs (Intel Xeon).", "r²SCAN+SOC single point with density of states (16 atoms, 75 k-points, 600-point k-mesh for the density of states): 65 s on 16 vCPUs (AMD EPYC).", "Together these used 98 vCPU-minutes."]}}